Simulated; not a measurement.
{"formula": "HfO2", "space_group": "Pca2_1", "property": "point defect", "of": {"defect": "Se on O's site", "site": ["O", "4a", 0.133, 0.43, 0.3602]}, "method": {"name": "r²SCAN supercell at one k-point, searched from several starting structures in PBEsol, relaxed in VASP, given its energies by single points in our DFT code, corrected for its size, and set against HSE06's band edges", "program": "VASP 6.6.1 for the supercells' structures, with our DFT code for their energies, our DFT code for the band edges and the permittivity, and pydefect 0.10.1 for the correction", "known_error": "This sort of defect wasn't checked systematically, but donors' levels deeper than 0.1 eV were 0.4 eV from measured ones on average, and anion vacancies' 0.6 eV; formation energies were 0.5 eV off for Schottky and Frenkel pairs, nearly all in halides, and a like calculation of neutral oxygen vacancies was 0.8 eV off. All those tests but the oxygen vacancies' had VASP's energies for the supercells, and not our DFT code's. The cells weren't relaxed again in our DFT code, which would usually change the energies only slightly. A capture's relaxation and emission peak are more sensitive to that."}, "notes": ["The remaining notes are on the crystal's structure and ground state.", "The gap in r²SCAN is typically 20 to 30% too narrow, by our tests."], "caution": "Some of these results are doubtful; see the notes after them.", "values": {"host_band_gap_eV": 6.08, "stable_charges": [4, 2, 0], "further_charges_may_be_stable": true, "transition_levels": [{"charges": "+4/+2", "above_valence_band_eV": 1.34, "below_conduction_band_eV": 4.74}, {"charges": "+2/0", "above_valence_band_eV": 2.0, "below_conduction_band_eV": 4.09}], "formation_energy_with_fermi_level_at_valence_band_top_eV": {"+4": -3.1, "+3": -1.31, "+2": -0.41, "+1": 1.64, "0": 3.58}, "formation_energy_with_fermi_level_in_mid_gap_eV": 3.58, "growth_for_these_energies": {"favours_the_defect": "most", "chemical_potentials_from_elements_at_0_K_eV": {"Se": 0.0, "O": -3.34}, "in_equilibrium_with": ["solid HfSe₂ from the Materials Project"]}, "capture_of_a_carrier": {"charge_before": 2, "captures": "electron", "zero_phonon_line_eV": 4.03, "relaxation_energy_eV": 2.51, "mean_phonon_energy_meV": 48, "huang_rhys_factor": 52.0, "classical_barrier_to_nonradiative_capture_eV": 0.23, "emission_peak_if_radiative_eV": 1.53, "emission_width_at_300_K_eV": 0.96}}, "structure": {"cell": {"a": 5.247, "b": 5.031, "c": 5.06}, "sites": [["Hf", "4a", 0.0325, 0.233, 0], ["O", "4a", 0.133, 0.43, 0.3602], ["O", "4a", 0.2321, 0.9611, 0.7499]], "relaxed_in": "r²SCAN", "starting_structure": "a calculated one from the Materials Project"}, "ground_state": {"method": "r²SCAN", "program": "our DFT code", "energy_above_hull_meV_per_atom": 20, "magnetic_order": "none"}, "notes_on_the_results": {"notes": ["Charges from +4 to −4 were calculated, in a supercell of 96 atoms whose images lie 10.5 Å apart. There, at one mean-value k-point, away from Γ, VASP relaxed 117 defect structures with PBEsol, and then, with r²SCAN, the best at each charge that the defect held. A relaxation stops, often at its first step in the second functional, once it is predicted to gain under 4 meV more in the first or 8 meV in the second, and that gain is counted. One that runs out of steps may have up to 50 meV left. The size correction (after Kumagai and Oba) uses a static permittivity of 19 to 24 by axis. Each of two sites of O had its own search through the charges. The numbers here are for the site O1, on which the defect costs least in r²SCAN, to within 0.1 eV, in mid-gap.", "Aligned by the mean electrostatic potential, HSE06's valence-band top lies 0.71 eV below r²SCAN's, and its conduction-band bottom 0.47 eV above r²SCAN's, whose gap is 4.90 eV with the supercell's settings. These values leave out spin–orbit coupling, which narrows the ground state's gap by 0.05 eV. Unless it is said below, a deep level stays put while those edges move, so its depth changes by that edge's shift.", "The formation energies and levels are from single points in our DFT code with r²SCAN, at the same k-point, on the structures that VASP relaxed: the perfect cell's and the defect's at charges of +4, +3, +2, +1, 0, −1, −2, −3 and −4. The elements' energies are our DFT code's too, as the chemical potentials are. The structures, the spins, the orbitals that decide which states count and the relaxation that follows a capture are VASP's. So are r²SCAN's own gap and band edges above, and the energy by which the perfect crystal traps a carrier, which therefore compares only roughly with the energies here. Any other structure's energy is VASP's, plus the two codes' difference at the nearest of those charges.", "With r²SCAN, VASP also ran the states that are stable or nearly so in a larger supercell, of 192 atoms whose images lie 14.3 Å apart, but at a charge of −4, a carrier that was held in the first cell didn't stay localised there. So they all keep the first cell's energies, of which that state's is less sure than usual.", "The level (+4/+2) takes more than one electron at once (negative U), and there the charge +3 lies 0.44 eV higher. The level (+2/0) takes more than one electron at once, but there the charge +1 lies 0.06 eV higher, so near that a negative U isn't shown.", "At a charge of 0, it has 3 Hf at 2.42 to 2.54 Å and 6 O at 2.63 to 2.95 Å, where O had 3 Hf at 2.03 to 2.14 Å and 6 O at 2.53 to 3.12 Å, and lies 0.4 Å off the site. At a charge of +2, it has 1 O at 1.90 Å, where O had 3 Hf at 2.03 to 2.14 Å (of which 3 Hf are now 2.45 to 2.55 Å away), and one O atom has moved 0.8 Å towards the defect's site. At a charge of −2, it has 4 Hf at 2.46 to 2.98 Å and 6 O at 2.69 to 2.96 Å, where O had 3 Hf at 2.03 to 2.14 Å and 6 O at 2.53 to 2.97 Å, and lies 0.4 Å off the site. At a charge of +4, it has 3 O at 1.81 to 2.13 Å, where O had 3 Hf at 2.03 to 2.14 Å (of which 3 Hf are now 2.45 to 3.34 Å away), and lies 1.3 Å off the site, and one Hf atom has moved 0.9 Å away from the defect's site. At a charge of −4, it has 3 Hf at 2.45 to 2.60 Å and 6 O at 2.70 to 2.98 Å, where O had 3 Hf at 2.03 to 2.14 Å and 6 O at 2.53 to 2.97 Å, and lies 0.4 Å off the site.", "At a charge of +2 the defect can capture an electron from the conduction-band bottom, which frees 4.03 eV. The atoms then move, by 6.9 amu^½ Å in mass-weighted distance, and give 2.51 eV to phonons, so the emission peaks at 1.53 eV. Of that relaxation, 0.30 eV is the correction for the cell's size, mostly for the ions' polarisation beyond it. The motion and its forces are only those within the cell. By the forces that set off that motion, the phonons' mean energy is 48 meV, and so the Huang–Rhys factor is 52. That makes the band 0.82 eV wide at half its height in the cold, and 0.96 eV at 300 K. The two states' parabolas cross 0.23 eV up, which is the classical barrier to capture without light. Any error in HSE06's gap passes into these energies. This capture is at the level (+2/+1), 2.05 eV above the valence-band top and 4.03 eV below the conduction-band bottom. That isn't among the levels above, since the state at a charge of +1 misses being stable by 0.06 eV where it comes nearest. In that state, with one unpaired electron and 63% of the atoms' spin on one Se and one O, it has 3 Hf at 2.41 to 2.57 Å and 6 O at 2.50 to 2.94 Å, where O had 3 Hf at 2.03 to 2.14 Å and 5 O at 2.53 to 2.97 Å, and lies 0.4 Å off the site. Stiff modes rule the phonons' mean energy, so the Huang–Rhys factor is a lower bound. The electron is taken from its band's edge, though by this method it first traps itself in this crystal, by 0.36 eV, which would lower the zero-phonon line by as much. In our tests in GaN, this method's emission peaks were 0.15 to 0.9 eV too low.", "The levels on the other site are only for information, and are from r²SCAN's energies, counted from HSE06's valence-band top. On O2 it costs 0.81 eV more in mid-gap, and has (+4/+2) at 1.79 eV; (+2/0) at 2.15 eV; (0/−2) at 5.16 eV; (−2/−4) at 5.40 eV.", "At a charge of −2, but for the move of the conduction-band bottom to HSE06's, electrons are bound hardly more deeply than in the perfect crystal, if at all, and may lie on the host. So that charge isn't counted. At a charge of −4, but for the move of the conduction-band bottom to HSE06's, electrons are bound hardly more deeply than in the perfect crystal, if at all, and may lie on the host. So that charge isn't counted. Whether a charge more negative than 0 is stable isn't known, since that turns on an energy that this method can't give.", "These numbers aren't settled, and are only for information. With the Fermi level at the valence-band top, the formation energy came out at 9.03 eV at a charge of −1, 14.16 eV at −2, 20.31 eV at −3 and 25.40 eV at −4. Counted from the valence-band top, the runs put the level (0/−2) at 5.29 eV and the level (−2/−4) at 5.62 eV.", "O₂ is taken as no richer than at 1000 K and 1 bar, and all else is at 0 K. With the Fermi level less than 0.77 eV above the valence-band top its energy is below zero, so it would form until it had pushed the Fermi level back.", "The size correction reaches 1.8 eV, so the energy at a charge of +4 is less sure. No charge more positive than +4 was calculated, though it may reach one, so a level may be missing, and the formation energy too high. An electron that might trap itself beside it wasn't sought. Only the nearest neighbours are listed, so longer bonds may be left out. An element's sites are numbered in the order in which the structure lists them. HSE06 often makes so wide a gap too narrow, by a few tenths of an eV or, in the widest, by over 2 eV, so levels may lie further from one edge or both than is given, and one just inside the true gap may be missed. The edges' error also passes into the formation energies of charged states, and of those with a shallow or localised carrier.", "This defect has no settled list of stable charges in HSE06 or DD-RSH-CAM, so the functionals aren't compared on those, or on whether it has donor or acceptor levels. Of the levels that can be compared, (+4/+2) differs most: r²SCAN, HSE06 and DD-RSH-CAM put it 22%, 22% and 28% of the way up their gaps, and differ by 6% of the gap. Levels that aren't settled in HSE06 or DD-RSH-CAM are left out of this comparison, and the functionals may differ more on those. These results aren't independent: each hybrid starts from r²SCAN's structures and spins and tries no other charge, and r²SCAN takes HSE06's band edges. The programs differ too, since r²SCAN's energies are our DFT code's and a hybrid's are VASP's, which can account for part of any disagreement. In r²SCAN, the two programs put this defect's levels up to 0.05 eV apart, or 0.9% of the gap.", "The remaining notes are on the crystal's structure and ground state.", "The crystal lies 20 meV per atom above another structure of this formula, a measured one (COD 1528988) in space group P2_1/c."]}, "run_times": {"this_property": ["Our DFT code, r²SCAN single point, 11 runs: from 13 s (12 atoms, 96 k-points) to 3.3 min (96 atoms, 1 k-point, spin-polarised, charged cell) on 4 vCPUs, summing to 20 min.", "Our DFT code, HSE06 single point with band energies (12 atoms, 36 k-points, bands at 10 k-points): 60 s on 16 vCPUs (AMD EPYC).", "Our DFT code, r²SCAN single point with band energies (12 atoms, 128 k-points, bands at 4 k-points): 17 s on 4 vCPUs (AMD EPYC).", "Our DFT code, r²SCAN DFPT Γ-point phonons, permittivity and Born charges with their ground state (12 atoms, 96 k-points, further k-points of its own for the field's response): 32 s on 16 vCPUs (AMD EPYC).", "pydefect, finite-size charge corrections, 143 runs: 2 to 5 s each on 4 vCPUs, summing to 5.1 min.", "Its runs, timed or not, include those on the perfect crystal, and any on an element, but not those behind its hull of competing phases."]}}